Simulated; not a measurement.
{"formula": "Sr2Pt3Al5", "space_group": "Cmc2_1", "property": "Bader charges", "method": {"name": "r²SCAN, with Bader's analysis of the density", "program": "our DFT code", "known_error": "In our tests on over 100 crystals, our DFT code's and VASP's mean charges of an element differed by 0.01 e in the median, and by about 0.3 e at most, in perchlorates, where our DFT code's match a calculation with all the electrons."}, "notes": ["Sites are numbered by element in the order of the structure's list, and are given only where an element's atoms differ by 0.05 e or more.", "A Bader charge is not an oxidation state: in a salt it's usually smaller, and in an alloy it also counts how the atoms share the space.", "Our own script averages the atoms' charges, and gives any maximum of the density on a bond between two like atoms of a non-metal or metalloid to those atoms.", "Electrons between the atoms, as in an electride, count as an atom's unless the density has a maximum there.", "The values leave out spin–orbit coupling."], "caution": "The crystal's structure or ground state is in some doubt; see the notes after the results.", "values": {"mean_charges_e": {"Sr": 1.3, "Pt": -3.23, "Al": 1.42}, "charges_of_unlike_sites_e": {"Sr1": 1.33, "Sr2": 1.27, "Pt1": -3.05, "Pt2": -3.77, "Pt3": -2.88, "Al1": 1.3, "Al2": 1.69, "Al3": 1.28, "Al4": 1.6, "Al5": 1.22}, "mean_basin_volumes_Å3": {"Sr": 17.4, "Pt": 36.1, "Al": 11.0}}, "structure": {"cell": {"a": 4.342, "b": 26.533, "c": 6.874}, "sites": [["Sr", "4a", 0, 0.0185, 0], ["Sr", "4a", 0, 0.3202, 0.043], ["Pt", "4a", 0, 0.112, 0.7545], ["Pt", "4a", 0, 0.2733, 0.5603], ["Pt", "4a", 0, 0.435, 0.7875], ["Al", "4a", 0, 0.1058, 0.3678], ["Al", "4a", 0, 0.2067, 0.8635], ["Al", "4a", 0, 0.2146, 0.2546], ["Al", "4a", 0, 0.3687, 0.5069], ["Al", "4a", 0, 0.4338, 0.1593]], "relaxed_in": "r²SCAN", "starting_structure": "a guess, made by putting other elements into a known structure and scaling its cell"}, "ground_state": {"method": "r²SCAN", "program": "our DFT code", "energy_above_hull_meV_per_atom": 139, "magnetic_order": "none"}, "notes_on_the_results": {"notes": ["The remaining notes are on the crystal's structure and ground state.", "The crystal's relaxation moved far from the starting structure.", "Another structure of this formula, one from Alexandria in space group Ibam, lies 79 meV per atom below the crystal."]}, "run_times": {"this_property": ["Our DFT code, r²SCAN single point with Bader charges (20 atoms, 288 k-points): 52 s on 16 vCPUs (Intel Xeon)."]}}